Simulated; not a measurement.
{"material": "amorphous SiO₂/largely crystalline HfO₂ with an oxide layer of 75% Tb and 25% P", "family": "dipole layers between amorphous silica and largely crystalline hafnia", "design": {"dopant": "Tb", "codopant": "P", "share": 25}, "added_cations_1e14_per_cm2": {"P": 1.81, "Tb": 5.44}, "method": "Learned potentials made this structure. NEP89 quenched the two films, and PET-MAD relaxed them, and then, with every mass set to 25 u, melted the middle of the stack at 5000 K, held it at 3200 K for 4.5 ps, cooled it to 1400 K in 9 ps and then to 100 K, and relaxed it. r²SCAN in our DFT code at 500 eV (PAW, Γ point, dipole correction) then relaxed it for up to 12 steps, towards 0.12 eV/Å. Atoms tagged 0 stayed where the potentials put them, and those tagged 2 moved as one body. The undoped stacks' and crystalline oxides' values were calculated beforehand in our DFT code, with the same PAW files. A threshold shift is the vacuum step of a blank, which is the same stack with a layer of HfO₂, less this stack's. The learned potential is poor for open 4f shells, so it melted Y in place of Tb, and only the DFT relaxation tells the two apart. There Tb is trivalent, with its 4f electrons held in the core, so their levels are left out of the gap. In trials with P alone, no chain of bonds joined the silica to the hafnia in 3 of 16 cells. The shift of such a cell is that of two separate faces with the oxide between them, and not of a bonded gate stack.", "check_against_measurements": "This method missed its check: for six elements, differences between mean shifts were 0.32 V off, where 0.25 was allowed and predicting no change gives 0.44. That supports a large change's direction, and not its size. The other quantities are unchecked. No measured shift was compared for P. No measured shift was compared for Tb.", "limits": "There is no silicon channel, gate metal or fixed charge, and the layer was put at the interface by hand. The potentials have no explicit long-range electrostatics. PET-MAD's energies favour large dipoles more than r²SCAN's do, so it probably exaggerates differences between layers. The slab's free faces can set its gap. The melt's height is fixed by an assumed volume for each oxide, which the added thickness mostly repeats.", "note": "This is one small glass. Its step scatters from glass to glass by 0.6 to 1.2 V, depending on the layer, so only the mean of many is a prediction. A state's shares are as our DFT code divides it among the atoms, and another division would give other shares.", "caution": "Some of these results are doubtful; see the notes after them.", "zero_of_the_shifts": "The blank only adds HfO₂ to HfO₂, which should shift nothing, yet its vacuum step lies 0.26 ± 0.05 V from that of the stack with no layer, for an unknown cause. So the zero of these shifts is unsure by about that much, and those from the blank were mostly more negative than the measured ones.", "threshold_shift_of_all_cells_V": {"mean": -0.314, "standard_error": 0.079, "cells": 126, "mean_from_the_stack_with_no_layer": -0.048}, "r2SCAN": {"vacuum_step_hafnia_less_silica_eV": -1.356, "slab_gap_eV": 4.309, "highest_filled_state_shares": {"Si": 0.0, "O": 0.94, "Hf": 0.04, "Tb": 0.02, "P": 0.0}, "lowest_empty_state_shares": {"Si": 0.0, "O": 0.4, "Hf": 0.6, "Tb": 0.0, "P": 0.0}, "threshold_shift_V": -0.485, "largest_force_left_eV_per_angstrom": 0.093, "dopants": {"P": {"effective_coordination_number": 3.96, "oxygen_bond_angstrom": 1.54, "share_of_its_oxygens_on_Si": 0.12, "share_of_its_oxygens_on_Hf": 0.38}, "Tb": {"effective_coordination_number": 5.21, "oxygen_bond_angstrom": 2.292, "share_of_its_oxygens_on_Si": 0.44, "share_of_its_oxygens_on_Hf": 0.4}}, "Si_O_Si_bridges": 43, "oxygens_on_one_Si": 10, "O_O_bonds": 0}, "structure_from_the_learned_potentials": {"cell_angstrom": [10.5, 10.5, 29.0], "elements": "Si O O O O Si Si O O O Si O Si O O Si Si O Si Si O O O O O O O Si O O Si O O O O O O O Si O Si Si O O Si O Si O O O O Si O O O O Si O O O Si O O Si O O Si O O Si Si Si O O O O Hf O O Hf Hf O O O O O Hf O O O O O Hf O O O Hf O O O O O O Hf O O Hf Hf Hf O O O O O Hf O O Hf Hf Hf O O Hf O O Hf O O O O Hf Hf O O Hf O Hf O Hf Hf O Hf Hf O O O O O Tb O Tb O O O O Tb O P O Tb O Tb Tb P O O", "tags": "1111101001001000110101010100110100111100100110101001001000011110010110111121112112111211121211222122111121221212211111122222212121221122221222221111111111111111111111", "positions_angstrom": [[9.731, 3.278, 12.112], [5.892, 4.146, 13.665], [3.021, 8.553, 10.664], [9.336, 7.558, 12.789], [9.17, 10.18, 12.544], [1.683, 9.349, 5.772], [9.162, 6.96, 9.457], [3.358, 4.165, 8.367], [4.925, 0.256, 5.529], [9.398, 5.938, 10.684], [9.61, 0.079, 5.956], [5.833, 0.377, 7.996], [3.783, 1.406, 11.294], [0.012, 7.313, 8.648], [5.95, 8.423, 5.2], [5.747, 9.278, 8.266], [7.747, 2.365, 9.858], [3.176, 4.886, 12.122], [7.364, 8.308, 6.044], [8.652, 0.856, 13.554], [2.105, 6.207, 7.615], [0.825, 6.032, 12.561], [8.967, 1.576, 5.778], [6.511, 3.342, 10.211], [4.511, 8.769, 7.32], [5.452, 8.621, 9.7], [7.072, 8.589, 7.627], [4.584, 9.181, 5.726], [8.86, 8.372, 10.306], [2.511, 0.455, 11.69], [1.116, 0.447, 8.077], [4.2, 2.475, 12.434], [8.209, 4.13, 6.468], [3.106, 8.949, 5.048], [9.092, 4.651, 12.801], [5.003, 7.032, 11.809], [9.066, 2.875, 10.708], [7.481, 0.836, 10.444], [8.014, 2.541, 6.7], [8.266, 6.064, 8.368], [6.41, 5.36, 14.573], [0.682, 6.831, 7.243], [0.907, 7.991, 6.165], [0.658, 8.956, 11.639], [6.608, 0.281, 11.698], [1.533, 2.036, 8.062], [9.526, 8.83, 11.747], [8.243, 2.182, 8.272], [1.575, 5.248, 10.075], [2.145, 10.183, 7.083], [6.48, 2.259, 6.292], [1.89, 9.684, 10.884], [10.131, 0.107, 7.513], [10.202, 5.732, 6.587], [7.084, 1.189, 13.071], [7.892, 6.78, 5.875], [8.597, 5.654, 6.818], [3.987, 2.076, 7.102], [8.492, 9.428, 5.636], [0.818, 3.536, 11.883], [1.68, 4.903, 11.681], [3.954, 6.331, 9.566], [9.586, 2.14, 13.242], [5.31, 1.259, 6.733], [0.48, 10.253, 5.078], [3.514, 2.056, 9.81], [3.064, 2.584, 8.3], [1.275, 10.303, 9.531], [5.059, 0.42, 11.267], [2.675, 5.5, 8.935], [4.366, 7.656, 10.465], [9.7, 6.058, 12.271], [0.077, 5.15, 20.276], [5.473, 3.739, 18.671], [1.883, 9.19, 22.138], [7.068, 8.68, 15.951], [8.023, 7.038, 16.499], [3.768, 9.311, 16.576], [8.882, 9.19, 22.136], [3.81, 9.389, 18.599], [1.74, 6.455, 19.843], [3.634, 8.863, 23.95], [3.597, 5.333, 20.139], [0.064, 7.622, 20.013], [8.929, 4.853, 18.266], [1.879, 1.217, 21.936], [0.133, 3.75, 18.379], [0.023, 2.4, 19.848], [1.677, 5.118, 18.306], [5.382, 3.938, 22.136], [9.224, 0.058, 18.045], [8.883, 3.942, 22.14], [5.46, 6.166, 19.46], [6.759, 9.284, 12.223], [3.632, 1.171, 23.891], [0.131, 6.423, 23.901], [3.634, 10.302, 22.42], [9.896, 2.67, 16.944], [7.133, 6.422, 23.896], [1.884, 3.941, 22.135], [9.715, 6.729, 15.603], [7.12, 0.231, 20.342], [3.508, 10.462, 20.284], [5.618, 1.631, 19.74], [0.135, 3.612, 23.95], [6.503, 2.367, 16.238], [5.382, 7.717, 23.526], [0.132, 10.304, 22.421], [7.181, 3.856, 17.535], [7.131, 3.612, 23.952], [0.14, 10.368, 20.268], [0.132, 8.865, 23.95], [8.88, 1.218, 21.94], [5.304, 0.427, 18.243], [3.4, 3.917, 18.435], [4.086, 5.892, 17.615], [5.051, 8.041, 19.299], [8.917, 1.054, 19.81], [8.94, 6.326, 19.725], [8.882, 7.718, 23.527], [8.884, 6.469, 21.942], [3.634, 6.421, 23.898], [5.382, 2.466, 23.526], [5.38, 1.217, 21.94], [0.132, 1.171, 23.893], [1.894, 1.323, 19.79], [7.131, 8.863, 23.951], [1.737, 0.052, 18.245], [5.38, 6.465, 21.943], [6.732, 6.036, 17.903], [8.883, 2.466, 23.526], [1.882, 7.719, 23.53], [7.534, 2.308, 18.941], [7.162, 5.526, 20.371], [0.133, 5.056, 22.427], [5.384, 9.188, 22.134], [3.633, 5.055, 22.425], [7.133, 1.17, 23.897], [0.213, 9.037, 18.513], [7.133, 5.053, 22.424], [1.881, 6.469, 21.945], [1.883, 2.466, 23.522], [7.134, 10.304, 22.423], [3.632, 3.612, 23.95], [2.695, 0.79, 15.334], [3.645, 2.484, 19.882], [0.533, 9.121, 16.452], [7.007, 6.647, 13.888], [0.532, 0.906, 16.393], [3.795, 3.996, 16.155], [4.957, 2.324, 14.595], [4.995, 0.016, 14.752], [8.916, 7.739, 18.209], [3.111, 8.942, 14.234], [2.193, 8.061, 18.765], [5.16, 4.482, 11.556], [4.977, 6.065, 15.234], [3.572, 10.019, 15.227], [7.395, 4.966, 15.778], [0.956, 7.611, 14.954], [2.525, 6.196, 15.633], [7.28, 0.219, 16.709], [5.635, 8.275, 13.648], [3.791, 5.57, 16.131], [8.858, 0.514, 15.11], [1.915, 2.593, 18.035]]}, "structure_after_r2SCAN": {"cell_angstrom": [10.5, 10.5, 29.0], "elements": "Si O O O O Si Si O O O Si O Si O O Si Si O Si Si O O O O O O O Si O O Si O O O O O O O Si O Si Si O O Si O Si O O O O Si O O O O Si O O O Si O O Si O O Si O O Si Si Si O O O O Hf O O Hf Hf O O O O O Hf O O O O O Hf O O O Hf O O O O O O Hf O O Hf Hf Hf O O O O O Hf O O Hf Hf Hf O O Hf O O Hf O O O O Hf Hf O O Hf O Hf O Hf Hf O Hf Hf O O O O O Tb O Tb O O O O Tb O P O Tb O Tb Tb P O O", "tags": "1111101001001000110101010100110100111100100110101001001000011110010110111121112112111211121211222122111121221212211111122222212121221122221222221111111111111111111111", "positions_angstrom": [[9.642, 3.268, 12.083], [6.057, 3.927, 13.19], [3.028, 8.487, 10.58], [9.317, 7.633, 12.715], [9.211, 10.302, 12.181], [1.683, 9.349, 5.772], [9.15, 6.96, 9.434], [3.358, 4.165, 8.367], [4.925, 0.256, 5.529], [9.291, 5.954, 10.687], [9.61, 0.079, 5.956], [5.833, 0.377, 7.996], [3.757, 1.315, 11.213], [0.012, 7.313, 8.648], [5.95, 8.423, 5.2], [5.747, 9.278, 8.266], [7.659, 2.301, 9.802], [3.078, 4.866, 12.085], [7.364, 8.308, 6.044], [8.652, 0.792, 13.34], [2.105, 6.207, 7.615], [0.723, 6.008, 12.48], [8.967, 1.576, 5.778], [6.385, 3.241, 10.022], [4.511, 8.769, 7.32], [5.47, 8.592, 9.686], [7.072, 8.589, 7.627], [4.584, 9.181, 5.726], [8.851, 8.395, 10.201], [2.493, 0.383, 11.64], [1.116, 0.447, 8.077], [4.126, 2.459, 12.26], [8.209, 4.13, 6.468], [3.106, 8.949, 5.048], [9.022, 4.632, 12.77], [5.045, 6.925, 11.722], [8.904, 2.825, 10.738], [7.392, 0.752, 10.311], [8.014, 2.541, 6.7], [8.266, 6.064, 8.368], [6.577, 5.073, 14.149], [0.682, 6.831, 7.243], [0.907, 7.991, 6.165], [0.685, 8.856, 11.599], [6.589, 0.154, 11.578], [1.533, 2.036, 8.062], [9.538, 8.84, 11.617], [8.243, 2.182, 8.272], [1.53, 5.254, 10.027], [2.145, 10.183, 7.083], [6.48, 2.259, 6.292], [1.894, 9.609, 10.837], [10.131, 0.107, 7.513], [10.202, 5.732, 6.587], [7.059, 1.106, 12.926], [7.892, 6.78, 5.875], [8.597, 5.654, 6.818], [3.987, 2.076, 7.102], [8.492, 9.428, 5.636], [0.717, 3.514, 11.792], [1.591, 4.873, 11.626], [3.981, 6.279, 9.541], [9.528, 2.143, 13.238], [5.31, 1.259, 6.733], [0.48, 10.253, 5.078], [3.526, 1.975, 9.744], [3.064, 2.584, 8.3], [1.257, 10.253, 9.507], [5.019, 0.31, 11.25], [2.675, 5.5, 8.935], [4.388, 7.616, 10.43], [9.569, 6.077, 12.281], [0.12, 4.747, 19.738], [5.528, 3.397, 18.115], [1.929, 8.744, 21.591], [7.062, 8.359, 15.536], [8.112, 6.692, 15.976], [3.761, 8.94, 16.075], [8.927, 8.744, 21.59], [3.861, 8.972, 18.094], [1.796, 6.052, 19.301], [3.679, 8.418, 23.404], [3.632, 4.898, 19.602], [0.121, 7.204, 19.479], [9.071, 4.616, 17.71], [1.924, 0.771, 21.39], [0.181, 3.4, 17.97], [0.105, 2.011, 19.412], [1.739, 4.746, 17.757], [5.428, 3.492, 21.59], [9.284, -0.302, 17.569], [8.929, 3.496, 21.593], [5.524, 5.73, 18.934], [6.828, 9.181, 12.118], [3.678, 0.725, 23.344], [0.177, 5.977, 23.354], [3.68, 9.856, 21.873], [9.639, 2.316, 16.698], [7.178, 5.976, 23.349], [1.929, 3.495, 21.588], [9.826, 6.397, 15.126], [7.181, -0.208, 19.784], [3.554, 10.049, 19.76], [5.663, 1.243, 19.249], [0.181, 3.166, 23.403], [6.658, 2.013, 15.853], [5.428, 7.271, 22.98], [0.177, 9.858, 21.874], [7.373, 3.468, 17.096], [7.177, 3.166, 23.405], [0.185, 9.956, 19.748], [0.177, 8.419, 23.403], [8.926, 0.772, 21.393], [5.335, 0.055, 17.741], [3.456, 3.528, 17.885], [4.165, 5.531, 17.121], [5.079, 7.618, 18.789], [8.973, 0.695, 19.308], [8.954, 5.994, 19.177], [8.927, 7.272, 22.98], [8.929, 6.023, 21.396], [3.679, 5.975, 23.352], [5.427, 2.02, 22.979], [5.426, 0.771, 21.393], [0.178, 0.725, 23.346], [1.943, 0.927, 19.267], [7.176, 8.417, 23.404], [1.788, -0.323, 17.746], [5.426, 6.019, 21.396], [6.861, 5.731, 17.443], [8.928, 2.02, 22.979], [1.927, 7.273, 22.983], [7.552, 1.987, 18.607], [7.227, 5.044, 19.83], [0.178, 4.61, 21.88], [5.429, 8.742, 21.588], [3.679, 4.609, 21.878], [7.179, 0.724, 23.35], [0.264, 8.655, 18.013], [7.179, 4.608, 21.878], [1.927, 6.023, 21.399], [1.928, 2.02, 22.976], [7.179, 9.858, 21.876], [3.678, 3.166, 23.403], [2.599, 0.456, 14.936], [3.686, 2.079, 19.309], [0.545, 8.825, 15.97], [7.213, 6.438, 13.664], [0.468, 0.601, 15.973], [3.886, 3.677, 15.621], [5.127, 2.086, 14.236], [4.964, -0.198, 14.407], [8.957, 7.447, 17.698], [3.152, 8.706, 13.744], [2.238, 7.675, 18.245], [5.03, 4.438, 11.278], [5.116, 5.755, 14.788], [3.533, 9.759, 14.79], [7.507, 4.588, 15.352], [1.096, 7.349, 14.474], [2.656, 5.899, 15.124], [7.315, -0.141, 16.377], [5.732, 8.089, 13.564], [3.9, 5.251, 15.631], [8.904, 0.195, 14.795], [1.888, 2.227, 17.486]]}, "notes_on_the_results": {"known_limit": "Where our DFT code holds a lanthanide's 4f shell in the core, it uses pslibrary's PAW files with an added f projector. That projector was set by agreement with VASP, so a repeat in VASP isn't wholly independent. "}, "run_times": ["melt and quench of 2 cells with the learned potential PET-MAD, 64 runs (166 atoms): 2,420 to 5,360 s each on 4 vCPUs (AMD EPYC, Intel Xeon).", "r²SCAN relaxation in our DFT code, 128 runs (166 atoms): 146 to 1,028 s each on 16 vCPUs (AMD EPYC, Intel Xeon).", "HSE06 single point in our DFT code, 4 runs (166 atoms): 544 to 955 s each on 16 vCPUs (AMD EPYC, Intel Xeon)."]}